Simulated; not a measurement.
{"formula": "Pb2CoWO6", "space_group": "C2/m", "property": "phonon spectrum", "method": {"name": "harmonic phonons by finite displacements in r²SCAN+U", "program": "Our DFT code for the forces and phonopy 4.13 for the interpolation, with our own scripts for the force constants and sums", "known_error": "In our tests of r²SCAN, 11 of 136 crystals with a measured structure had an imaginary mode, and in 7 crystals whose lowest mode was at 20i to 73i cm⁻¹, VASP's lay within 9 cm⁻¹ of it."}, "notes": ["The force constants are from frozen waves at 6 distinct wavevectors, on a superlattice that is at least 11 Å across.", "The LO–TO splitting is from Born charges and ε∞ found by perturbation theory in our DFT code with PBEsol+U, on the crystal as relaxed in PBEsol+U, with a U of 3.32 eV on Co and 6.2 eV on W, so the longitudinal modes and the highest frequency are less sure than the rest.", "The zone's boundary is listed only where a wave doubles the cell.", "The dispersion's lines are in the reciprocal axes of the conventional cell, and run from Γ up to the wave that doubles the primitive cell. A point with * is interpolated, which is least sure for the lowest branches, and can make a real mode imaginary. At ζ = 0 the longitudinal modes have their shift for that direction.", "A negative frequency is an imaginary one.", "Wavevectors q are in the reciprocal axes of the conventional cell.", "The vibrations are calculated without spin–orbit coupling, which can shift them with such heavy atoms.", "The remaining notes are on the crystal's structure and ground state.", "In our tests on oxides, the gap in r²SCAN with a U missed measured ones by 0.5 eV on average, and was about as often too wide as too narrow.", "r²SCAN+U can choose the wrong magnetic order, or give one to a crystal that really has none."], "caution": "Some of these results are doubtful; see the notes after them.", "structure": {"cell": {"a": 9.746, "b": 5.647, "c": 5.71, "beta": 125.49}, "sites": [["Pb", "4i", 0.25, 0, 0.7391], ["Co", "2a", 0, 0, 0], ["W", "2d", 0, 0.5, 0.5], ["O", "4i", 0.2623, 0, 0.2042], ["O", "8j", 0.034, 0.2596, 0.2976]], "relaxed_in": "r²SCAN+U (U = 2.3 eV on Co and 3 eV on W)", "starting_structure": "a calculated one from the Materials Project"}, "values": {"has_imaginary_modes": true, "most_imaginary_frequency_cm-1": -38, "most_imaginary_at": "q = (1, 0, 0)", "highest_frequency_cm-1": 813, "optical_frequencies_at_gamma_cm-1": [22, 53, 63, 71, 72, 74, 84, 102, 186, 191, 208, 221, 228, 235, 263, 272, 274, 299, 372, 378, 394, 549, 550, 562, 565, 570, 813], "frequencies_at_zone_boundary_cm-1": {"q = (1, 0, 0)": [-38, 3, 24, 50, 52, 55, 104, 107, 112, 129, 179, 185, 192, 208, 219, 244, 256, 261, 319, 322, 361, 381, 417, 448, 538, 545, 545, 595, 694, 792], "q = (0, 0, 1/2)": [-38, 37, 40, 51, 52, 57, 69, 109, 138, 139, 151, 163, 202, 204, 221, 221, 223, 256, 268, 280, 370, 380, 417, 452, 491, 519, 589, 609, 698, 803], "q = (1, 0, 1/2)": [-32, 27, 41, 54, 59, 77, 81, 83, 105, 162, 162, 185, 194, 200, 212, 230, 239, 257, 275, 295, 378, 378, 417, 447, 491, 504, 595, 609, 707, 800], "q = (1/2, 1/2, 1/2)": [12, 37, 44, 48, 54, 68, 102, 105, 116, 127, 181, 190, 192, 199, 205, 237, 247, 257, 315, 328, 364, 369, 418, 446, 545, 556, 562, 571, 686, 795], "q = (1/2, 1/2, 0)": [26, 37, 42, 56, 57, 74, 87, 107, 116, 155, 160, 194, 210, 214, 223, 235, 240, 251, 278, 295, 370, 390, 398, 435, 495, 505, 600, 607, 702, 799]}, "dispersion_cm-1": {"(ζ, 0, 0)": {"ζ = 0": [0, 0, 0, 22, 53, 70, 72, 74, 84, 102, 113, 191, 197, 208, 228, 235, 237, 272, 272, 290, 372, 378, 394, 399, 549, 550, 562, 567, 671, 813], "ζ = 1/2*": [-24, 21, 39, 56, 60, 64, 79, 83, 88, 136, 138, 192, 207, 210, 212, 234, 246, 270, 288, 289, 369, 387, 408, 417, 536, 540, 555, 574, 696, 809], "ζ = 1": [-38, 3, 24, 50, 52, 55, 104, 107, 112, 129, 179, 185, 192, 208, 219, 244, 256, 261, 319, 322, 361, 381, 417, 448, 538, 545, 545, 595, 694, 792]}, "(0, ζ, 0)": {"ζ = 0": [0, 0, 0, 53, 63, 71, 72, 74, 84, 102, 108, 186, 191, 221, 227, 229, 257, 263, 274, 299, 372, 378, 387, 394, 549, 562, 565, 570, 650, 813], "ζ = 1/2*": [32, 35, 47, 50, 61, 83, 99, 109, 124, 142, 165, 196, 197, 201, 220, 247, 256, 267, 275, 308, 351, 391, 413, 428, 500, 546, 557, 612, 694, 797], "ζ = 1": [-38, 3, 24, 50, 52, 55, 104, 107, 112, 129, 179, 185, 192, 208, 219, 244, 256, 261, 319, 322, 361, 381, 417, 448, 538, 545, 545, 595, 694, 792]}, "(0, 0, ζ)": {"ζ = 0": [0, 0, 0, 22, 53, 63, 72, 74, 84, 102, 113, 189, 191, 208, 228, 235, 239, 263, 272, 293, 372, 378, 394, 406, 549, 550, 562, 570, 665, 813], "ζ = 1/4*": [-17, 17, 28, 52, 63, 66, 71, 80, 114, 117, 125, 165, 200, 213, 222, 230, 233, 261, 274, 278, 370, 380, 406, 431, 515, 531, 575, 599, 678, 811], "ζ = 1/2": [-38, 37, 40, 51, 52, 57, 69, 109, 138, 139, 151, 163, 202, 204, 221, 221, 223, 256, 268, 280, 370, 380, 417, 452, 491, 519, 589, 609, 698, 803]}}, "density_of_states": {"bin_width_cm-1": 50, "percent_of_modes": [10, 12, 11, 9, 12, 9, 3, 6, 6, 1, 6, 6, 1, 2, 1, 2, 2], "percent_imaginary": 0.7}, "mean_frequency_cm-1": null, "zero_point_energy_meV_per_atom": null, "vibrational_entropy_J_per_K_mol_atoms": null, "isochoric_heat_capacity_J_per_K_mol_atoms": null}, "ground_state": {"method": "r²SCAN+U", "program": "our DFT code", "energy_above_hull_meV_per_atom": 19, "magnetic_order": "antiferromagnetic"}, "notes_on_the_results": {"notes": ["There are imaginary modes at 3 of the 6 wavevectors that were calculated. The lowest calculated mode is 38i cm⁻¹ at the zone-boundary point q = (1, 0, 0). It has 88% of its kinetic energy on Pb, and moves the atoms mostly along b. Pb moves furthest. So the crystal would distort at 0 K, unless zero-point motion prevents it. Heat can make such a structure stable, which harmonic phonons can't show.", "The optical frequencies at Γ are without the shift of the longitudinal modes, which takes none above the highest.", "The sums over the modes don't count as values, since they need every mode to be real. With every imaginary mode, which is 0.7% of all, taken as a real one of the same size, the sums over the zone give a mean frequency of 278 cm⁻¹, a zero-point energy of 51.6 meV per atom, and at 298 K an entropy of 29.1 and a heat capacity of 20.7 J/(K·mol of atoms). The lowest gap in the spectrum runs from 452 to 491 cm⁻¹.", "The forces are those of its calculated antiferromagnetic order at 0 K."]}, "run_times": {"this_property": ["Our DFT code, r²SCAN+U single point, 85 runs (spin-polarised): from 21 s (20 atoms, 108 k-points) to 2.8 min (40 atoms, 54 k-points) on 16 vCPUs (AMD EPYC), summing to 2.2 h.", "Our DFT code, PBEsol+U single point, 4 runs (20 atoms, spin-polarised): from 10 s (24 k-points, light settings) to 32 s (32 k-points) on 4 vCPUs (AMD EPYC), summing to 71 s.", "Our DFT code, PBEsol+U single point (20 atoms, 192 k-points, spin-polarised): 19 s on 16 vCPUs (AMD EPYC).", "Our DFT code, PBEsol+U search for the lowest filling of the orbitals, 2 runs (20 atoms, 15 k-points, spin-polarised, light settings): 7 s to 2.5 min each on 4 vCPUs (AMD EPYC).", "Our DFT code, PBEsol+U relaxation (20 atoms, 32 k-points, spin-polarised, 6 steps): 20 s on 16 vCPUs (Intel Xeon).", "Our DFT code, PBEsol+U single point with band energies, 2 runs (20 atoms, 192 k-points, spin-polarised): 21 s (bands at 27 k-points) and 31 s (bands at 88 k-points) on 16 vCPUs (AMD EPYC).", "Our DFT code, PBEsol+U DFPT permittivity and Born charges with their ground state (20 atoms, 64 k-points, further k-points of its own for the field's response, spin-polarised): 2.4 min on 16 vCPUs (AMD EPYC).", "phonopy, phonon spectrum and thermal properties from given force constants (10 atoms): 6 s on 4 vCPUs (AMD EPYC).", "phonopy, phonon density of states from given force constants (10 atoms): 4 s on 4 vCPUs (AMD EPYC).", "phonopy, phonon dispersion from given force constants (10 atoms): 2 s on 4 vCPUs (AMD EPYC).", "Together these used 37 vCPU-hours."]}}